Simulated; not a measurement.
{"formula": "La10Si8O3", "space_group": "P6/mmm", "property": "barrier to an atom's migration", "of": {"atom": "O", "mechanism": "vacancy", "path": "the easiest"}, "method": {"name": "r²SCAN in a supercell, on paths from nudged elastic bands in the learned potential PET-MAD", "program": "The DFT code, with UPET 0.3.1 and ASE 3.30 for the paths"}, "notes": ["The barrier is the least energy, above the lowest form of one isolated vacancy, at which the hops that were found join into an endless path. The energy to make the vacancy, its binding to other defects, and zero-point motion are left out.", "The supercell has 63 atoms and repeats every 11.0 Å, with the crystal's lattice held. The vacancy is neutral, since the crystal is a metal.", "The potential's own figures and the size corrections come from structures that the learned potential PET-MAD relaxed and DFT didn't. The potential was trained on r²SCAN.", "Each energy has its own size correction, for the strain between the defect and its periodic copies, which the potential finds in a cell of 189 atoms.", "The limiting hop is that of DFT's path, and needn't be the one that sets the potential's own barrier.", "The search follows a limited number of forms and hops, and can miss a lower path.", "Fixed settings of the search for hops, unless a run says otherwise: BFGS relaxes the defect's forms to 0.015 eV/Å or for 150 steps, whichever comes first. Each hop is first relaxed halfway along, in up to 5 of the roomiest ways past the atoms in between. Only hops that may bear on a barrier, and a few more, get a band, by one of those ways. Another way gets one only if its middle lies below that band's top, so a lower way can be missed. A band starts with 5 to 9 images between its ends, and has springs of 1 eV/Å² and the improved tangent. FIRE moves it to 0.3 eV/Å or for 25 steps, and then, with its top image climbing and looser limits for the others, to 0.04 eV/Å or for 80 steps. A band that passes a resting place is split there. A top image that hasn't settled is then moved on its own, by BFGS. A hop is given up if its ends relax to other places, if over 0.12 eV/Å is left on its top image, or if an atom jumps over 2.2 Å between images. In a larger cell BFGS relaxes each form and saddle to 0.01 eV/Å or for 110 steps, with a saddle kept from moving along its band. Any band still running 120 minutes into the search is stopped, and so is any relaxation at 180 minutes.", "Fixed settings of DFT's correction of a hop: it takes up to 10 quasi-Newton steps, which start from the potential's force constants and move no atom over 0.2 Å. They end once the next is predicted to change the energy by under 0.02 eV, or 0.06 after the last that is allowed, and that change is added. A saddle whose first forces reach 0.15 eV/Å (rms) is also tested by a step off it, if any step is left."], "caution": "Some of these results are doubtful; see the notes after them.", "values": {"barrier_eV": 2.21, "path_crosses_the_crystal": "in the ab plane", "hops_calculated_in_DFT": [{"between": "two O sites", "length_Å": 5.49, "direction": "along a", "saddle_above_the_lowest_form_eV": 2.21}, {"between": "two O sites", "length_Å": 4.68, "direction": "along c", "saddle_above_the_lowest_form_eV": 2.61}], "neighbours_of_the_moving_atom": {"at_the_limiting_saddle": "1 Si at 1.76 Å and 3 La at 2.46 to 2.62 Å", "nearest_other_atom_there": "La at 3.22 Å", "nearest_Si_there_had_they_not_moved": "1.40 Å", "nearest_Si_when_it_is_on_its_lattice_site": "8 at 3.89 to 3.94 Å"}, "size_correction_in_the_barrier_eV": -0.02, "by_the_learned_potential_alone": {"barrier_eV": 2.11, "energies_along_the_limiting_hop_without_size_correction_eV": [0.0, 0.17, 1.08, 1.93, 2.0, 2.14, 2.19, 2.02, 1.53, 0.28, 0.0], "limiting_hop_bows_by_Å": 1.7}}, "structure": {"cell": {"a": 10.982, "c": 4.679}, "sites": [["La", "1a", 0, 0, 0], ["La", "3g", 0.5, 0, 0.5], ["La", "6l", 0.2097, 0.4194, 0], ["Si", "2d", "1/3", "2/3", 0.5], ["Si", "6k", 0.2172, 0, 0.5], ["O", "3f", 0.5, 0, 0]], "relaxed_in": "r²SCAN", "starting_structure": "a measured one from the Crystallography Open Database"}, "ground_state": {"method": "r²SCAN", "program": "dft", "energy_above_hull_meV_per_atom": 8, "magnetic_order": "none"}, "notes_on_the_results": {"notes": ["In PET-MAD the perfect supercell is slightly unstable: relaxed from small random shifts, its atoms end up to 0.18 Å from their sites, and its energy falls by 0.5 meV per atom, or 0.03 eV in all. The hops are those of the distorted supercell, with one of each kind standing for the rest.", "On the potential's vacancy and saddle, r²SCAN found forces of 0.09 eV/Å (rms). Relaxing them in r²SCAN moved atoms by up to 0.16 Å. That took 2 steps for the vacancy and 2 steps for the saddle.", "Of 3 candidate hops, the potential has a finished band for each. With no correction for the cell's size, it has the limiting hop's top at 2.19 eV. The lowest hop that this calculation left to the potential is one of 7.21 Å along ⟨102⟩, with its top at 2.36 eV.", "Joining hops into one network in all three directions takes 2.61 eV, by a calculation that rests partly on structures which only the potential relaxed. As the potential relaxes it, the path of the 2.61 eV hop bows 2.8 Å, so there may be other ways between its ends, which weren't followed.", "In the supercell the potential has 2.27 eV for the saddle that limits its own easiest path, and on the same structures, with no atom moved, a second potential, PET-OMat, has 2.31 eV."]}, "run_times": {"this_property": ["The learned potential PET-MAD, relaxations and nudged elastic bands for a vacancy's hops, then single points of the smaller cell in PET-OMat (62 atoms, at least 3 paths, minima and saddles relaxed again with 188 atoms): 21 min on 16 vCPUs (AMD EPYC).", "The learned potential PET-MAD, finite-difference Hessian to precondition DFT's steps, 3 runs (62 atoms): 36 to 43 s each on 4 vCPUs (Intel Xeon), summing to 1.9 min.", "r²SCAN single point, 10 runs (62 atoms, 48 k-points): 2.4 to 6.6 min each on 16 vCPUs (AMD EPYC), summing to 33 min.", "Together these used 15 vCPU-hours."]}}